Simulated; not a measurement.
{"formula": "Pb3Zr2TiO9", "space_group": "P3m1", "property": "second-order optical susceptibility", "method": {"name": "r²SCAN perturbation theory to third order, for the electrons at low frequency with the ions held", "program": "The DFT code, with our own scripts for the figures over directions", "known_error": "In our tests on 17 crystals with gaps over 1.5 eV in r²SCAN, a main entry was typically 15% from the one measured with infrared light and at worst 3 times it, in NaNO₂, and small entries were far rougher."}, "notes": ["The response has local fields but no excitons, and keeps r²SCAN's own gap, which is about 3.5 eV on its k-mesh, though a mesh can miss the band edges.", "d is half of χ⁽²⁾, in Voigt's notation with x along a and z along c. Symmetry, and Kleinman's at low frequency, gives the entries that aren't listed, and all change sign in the inverted crystal.", "A powder's d is Kurtz and Perry's root mean square over orientations, which ignores phase matching. The largest d is a size, without its sign.", "Where a cation has a lone pair, as Pb, Bi and Sn can, r²SCAN can greatly overstate the polar distortion, as it did in PbTiO₃ and Sn₂P₂S₆.", "The tests that give the known error had no compound of Pb.", "The values leave out spin–orbit coupling.", "The remaining notes are on the crystal's structure and ground state.", "In a wide-gap oxide of Ti, V, Nb, Ta, Mo or W, the gap in r²SCAN is typically 0 to 15% below the measured edge of absorption, by our tests.", "With spin–orbit coupling a gap in r²SCAN is usually too narrow, so it needn't be nearer the real one than the gap without."], "values": {"powder_d_pm_per_V": 6.84, "largest_d_with_pump_and_harmonic_polarised_alike_pm_per_V": 11.5, "light_polarised_for_that_d": "along c", "d_pm_per_V": {"d33": 11.5, "d22": -5.48, "d31": 1.84}, "refractive_indices_for_light_polarised": {"across c": 2.452, "along c": 2.368}, "miller_ratio_pm_per_V": 0.059}, "structure": {"cell": {"a": 5.787, "c": 7.201}, "sites": [["Pb", "1a", 0, 0, 0], ["Pb", "1b", "1/3", "2/3", 0.3345], ["Pb", "1c", "2/3", "1/3", 0.6543], ["Zr", "1a", 0, 0, 0.535], ["Zr", "1b", "1/3", "2/3", 0.88], ["Ti", "1c", "2/3", "1/3", 0.2056], ["O", "3d", 0.1593, 0.8407, 0.7409], ["O", "3d", 0.4997, 0.5003, 0.0823], ["O", "3d", 0.8225, 0.1775, 0.3996]], "relaxed_in": "r²SCAN", "starting_structure": "a calculated one from the Materials Project"}, "ground_state": {"method": "r²SCAN", "program": "dft", "energy_above_hull_meV_per_atom": 36, "magnetic_order": "none"}, "notes_on_the_results": {"notes": ["Miller's ratio is the powder's d over the cube of the mean linear susceptibility. The run bounds its own numerical error at 0.02 pm/V in an entry of d.", "The remaining notes are on the crystal's structure and ground state.", "Another structure of this formula, one from the Materials Project in space group Cm, lies 9 meV per atom below the crystal."]}, "run_times": {"this_property": ["r²SCAN DFPT Raman tensors and χ⁽²⁾ with their ground state (15 atoms, 3×3×3 k-mesh, 180-point k-mesh for the density and further k-points of its own for the field's response): 70 s on 16 vCPUs (AMD EPYC)."]}}